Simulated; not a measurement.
{"formula": "RaEu2F8", "space_group": "C2/m", "property": "Bader charges", "method": {"name": "r²SCAN, with Bader's analysis of the density", "program": "our DFT code", "known_error": "In our tests on over 100 crystals, our DFT code's and VASP's mean charges of an element differed by 0.01 e in the median, and by about 0.3 e at most, in perchlorates, where our DFT code's match a calculation with all the electrons."}, "notes": ["A Bader charge is not an oxidation state: in a salt it's usually smaller, and in an alloy it also counts how the atoms share the space.", "Our own script averages the atoms' charges, and gives any maximum of the density on a bond between two like atoms of a non-metal or metalloid to those atoms.", "The values leave out spin–orbit coupling.", "The remaining notes are on the crystal's structure and ground state.", "Nearly all the compounds of Ra from which the hull is built are copies of like elements' compounds, so a missing competing phase is likelier than usual.", "r²SCAN puts Eu's filled 4f levels too high, which narrows the gap of a compound of divalent Eu or closes it, and its volume can be 5% too small. It also binds trivalent Eu too weakly, by about 0.6 eV for each Eu atom beyond its usual error, in our test against measurement.", "Beside the open 4f shell of trivalent Ce, Eu or Yb, the gap in r²SCAN usually opens at the 4f levels, and was 4 to 8 times too narrow in our tests on five oxides.", "r²SCAN can choose the wrong magnetic order, or give one to a crystal that really has none."], "caution": "The crystal's structure or ground state is in some doubt; see the notes after the results.", "structure": {"cell": {"a": 7.136, "b": 10.8, "c": 4.38, "beta": 99.27}, "sites": [["Ra", "2a", 0, 0, 0], ["Eu", "4h", 0, 0.3247, 0.5], ["F", "4g", 0, 0.261, 0], ["F", "4i", 0.3901, 0, 0.2265], ["F", "8j", 0.1864, 0.141, 0.5636]], "relaxed_in": "r²SCAN", "starting_structure": "a guess, made by putting other elements into another crystal's structure, with its cell estimated from like compounds, by learned potentials and a fit to DFT's volumes"}, "values": {"mean_charges_e": {"Ra": 1.79, "Eu": 2.32, "F": -0.8}, "mean_basin_volumes_Å3": {"Ra": 26.4, "Eu": 14.2, "F": 14.0}}, "ground_state": {"method": "r²SCAN", "program": "our DFT code", "energy_above_hull_meV_per_atom": 0, "magnetic_order": "antiferromagnetic", "kind_of_order_is_decided_in_this_method": false}, "notes_on_the_results": {"notes": ["The remaining notes are on the crystal's structure and ground state.", "Its Eu has a moment of about 6 μB, which marks it as trivalent, or nearly so. The real trivalent ion has no moment in its ground state, since its orbital moment, which is left out here, cancels its spin. r²SCAN also puts its one empty majority-spin 4f level at or just above the Fermi level, which closes any real gap or makes it far too narrow.", "The magnetic order is undecided, since the lowest states are too close to rank with confidence.", "The gap depends on the order: in r²SCAN and on the same k-points, another state, with a net moment of 12.0 μB per formula unit, has a gap that is 0.07 eV narrower."]}, "run_times": {"this_property": ["Our DFT code, r²SCAN single point with Bader charges (11 atoms, 288 k-points, spin-polarised): 81 s on 16 vCPUs (Intel Xeon)."]}}